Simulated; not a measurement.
{"formula": "Y10Ga3Sb3", "space_group": "P-62m", "property": "surface energy and work function", "of": {"face": "(0 0 0 1)", "terminations": ["2 Y, with Y3Ga3 at 1.57 Å beneath it as cut", "Y3Sb3, with 2 Y at 1.70 Å beneath it as cut"]}, "method": {"name": "r²SCAN on a slab", "program": "dft", "known_error": "In our r²SCAN tests on four faces of Fe and Ni, work functions were 0.25 to 1.0 eV too low, and Fe's mean surface energy matched measurement; other magnets' are untested."}, "notes": ["The slab was started in the crystal's magnetic order, and no other was tried at the face.", "The surface stress is rough: in our test on one face of a metal, it went from 0.8 to 1.9 N/m with the mesh and the thickness.", "The cut breaks 21.1 Y–Y (3.40 to 3.88 Å), 13.6 Y–Sb (3.18 to 3.54 Å) and 4.5 Y–Ga (3.53 Å) bonds per nm², for the two new faces together.", "The slab's two sides differ, so its energy and stress are their means, and any pair of numbers is in the order of the terminations.", "The slab is bare and stoichiometric. A learned potential (PET-OMat) chose its cut and starting positions, from which r²SCAN relaxed it, with its middle held. A reconstruction may have been missed, and no other thickness was tried.", "The values leave out spin–orbit coupling."], "caution": "The crystal's structure or ground state is in some doubt; see the notes after the results.", "values": {"mean_surface_energy_J_per_m2": 0.92, "work_function_eV": [2.61, 3.63], "mean_tensile_surface_stress_averaged_over_directions_N_per_m": 0.8, "outer_atoms_move_out_from_slab_middle_A": [{"Y": 0.02}, {"Y": -0.2, "Sb": -0.03}]}, "structure": {"cell": {"a": 8.756, "c": 6.529}, "sites": [["Y", "3f", 0.2408, 0, 0], ["Y", "3g", 0.7604, 0, 0.5], ["Y", "4h", "1/3", "2/3", 0.2399], ["Ga", "3f", 0.6069, 0, 0], ["Sb", "3g", 0.3967, 0, 0.5]], "relaxed_in": "r²SCAN", "starting_structure": "a calculated one from the Alexandria database", "slab": {"atoms": 32, "thickness_A": 13.1, "surface_cell": {"a": 8.76, "b": 8.76, "gamma": 120.0}}}, "ground_state": {"method": "r²SCAN", "program": "dft", "energy_above_hull_meV_per_atom": 2, "magnetic_order": "ferromagnetic", "kind_of_order_is_decided_in_this_method": false}, "notes_on_the_results": {"notes": ["The remaining notes are on the crystal's structure and ground state.", "The magnetic order is undecided, since the lowest states are too close to rank with confidence. DFT often gives a metal weak moments that the real one lacks, so this one's may not be real."]}, "run_times": {"this_property": ["The learned potential PET-OMat, first guess at the structure, which DFT may not use (16 atoms): 11 s on 4 vCPUs (AMD EPYC).", "The learned potential PET-OMat, screening and relaxations of candidate slabs, 3 runs (at most 96 atoms): from 50 s (1 face) to 4.7 min (12 faces) on 16 vCPUs (AMD EPYC), summing to 7.4 min.", "r²SCAN relaxation in a fixed cell, 4 runs (spin-polarised, cell with vacuum): from 2.2 min (32 atoms, 25 k-points, 7 steps) to 34 min (48 atoms, 20 k-points, 5 steps) on 16 vCPUs, summing to 63 min.", "r²SCAN relaxation in a fixed cell (96 atoms, 10 k-points, spin-polarised, cell with vacuum, 6 steps): 28 min on 32 vCPUs (Intel Xeon).", "r²SCAN single point, 8 runs (spin-polarised): from 1.8 min (16 atoms, 490 k-points) to 19 min (48 atoms, 35 k-points, cell with vacuum) on 16 vCPUs (Intel Xeon), summing to 75 min.", "r²SCAN single point (96 atoms, 21 k-points, spin-polarised, cell with vacuum): 35 min on 32 vCPUs (Intel Xeon).", "Together these used 72 vCPU-hours.", "These runs were for 5 cuts of its faces together."]}}